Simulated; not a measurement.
{"defect": "interstitial N", "place": "0.3 Å into the amorphous SiO₂ from interface 3, the second interface of SiO₂ with HfO₂", "stack": "HfO₂/SiO₂ on Si(001) (model 2)", "series": ["an interstitial at one place by the interface (at atom O236) in a stack of HfO₂/SiO₂ on Si(001) (model 2), by its element"], "model": "The clean cell has 289 atoms and is 10.9 × 10.9 Å in the plane. It repeats 16 Å of Si, 6 Å of amorphous SiO₂, 11 Å of amorphous HfO₂ and 6 Å of amorphous SiO₂, with no vacuum. The cell is a periodic stack of 16 Å of Si(001), at its own r²SCAN lattice in the plane, and 11 Å of amorphous HfO₂, of about 9.3 g/cm³, with 6 Å of amorphous SiO₂ between them on each side. The channel's two faces have 24 Si–O and 4 Si–H bonds, and 2 Si–Si between their own atoms. The film has just enough oxygen to close every shell. The learned potentials NEP89 and PET-MAD melted the film and cooled it over about 160 ps, with restraints that kept the faces' chosen bonds, the layers and a small dipole, and kept it from crystallising. It was chosen from several such quenches for a clean gap and a weak field in the channel, in r²SCAN. r²SCAN made and undid 48 defects in it, to let it settle, and relaxed its atoms and its period. A real interface has many local structures, and this is only one model. The disorder of so small a cell leaves a built-in field of about 0.6 V/nm in the film, in HSE06, which shifts its levels with depth.", "method": "Plane-wave PAW DFT in our DFT code, with waves that fade out about a cutoff of 510 eV and end at 561, the one k-point (¼, ¼, ¼) and 0.01 eV of Gaussian smearing. The meta-GGA r²SCAN and the screened hybrid HSE06 each relaxed all the atoms, at a fixed lattice. The learned potential PET-MAD, which knows no charge, relaxed 76 starts near this site and proposed 22 forms. Rough neutral single points, and then the relaxed states' orbitals, suggested which charges could be stable with the Fermi level between about -1.6 and 2.7 eV on HSE06's scale below. No charge past ±4 was tried, nor past ±2 in a cell that differs from the clean one only by an O atom or an added H. r²SCAN relaxed the likeliest forms, and some that were built by rule, with the charge +3, +2, +1, 0 or −1. In each charge that it held, it also relaxed any new form among the lowest two that another learned potential found from those forms and 32 or more distortions. That search had two rounds, whose starts and forms are counted together, repeats included. The second had more and other distortions, and handed up to twice as many forms to r²SCAN. HSE06 relaxed the lowest of them and further starts, with the charge +1, 0 or −1. Each charge's lowest state was then solved again, in every functional, with a free spin and a search for lower electronic states. A charge counts only if it stays at the defect. Its periodic images are removed by this study's own solution of Komsa and Pasquarello's model, with a Gaussian charge and a fitted dipole between layers of calculated permittivity, lined up at the far atoms. As a check, HSE06 relaxed each state again in a cell of twice the area, without that search. A layer's band edges are calculated apart, in the same functional on a k-mesh, and lined up by the potential at its inner atoms. They are the bulk material's, and lack a thin layer's confinement, though a monolayer's are those of the lone sheet. A crystal's have r²SCAN's shift from spin–orbit coupling, which nothing else has, and a glass's lie in the tails of its bands. No energy has vibrations or temperature.", "known_errors": "Against 10 measured levels of dangling bonds at Si and SiC under SiO₂, HSE06 was 0.58 eV off on average (28% of the gap). That failed our check, as it did no better between like cases than predicting no change. On Si its +1/0 levels were on average 0.31 eV too low (28%), and its 0/−1 levels 0.13 eV too high (12%). On SiC those of a C adatom over a second-layer C, which may not be the measured centre, were 2.01 eV too high (62%). Against 46 measured levels of main-group defects in bulk crystals, placed in the middle of such stacks' channels, HSE06 gave a value for 43, and was 0.13 eV off on average (7% of the gap). That missed our marks, but beat predicting no change between like cases. Against 24 measured levels of transition metals placed likewise, HSE06 was 0.18 eV off on average (13% of the gap). That passed our check. Against 9 measured levels in insulators, which are less surely assigned, HSE06 gave a value for 7, and was 0.54 eV off on average (8% of the insulator's calculated gap), mostly too low. That missed our marks, but beat predicting no change between like cases. Against 36 measured valence offsets at insulators, HSE06 was 0.73 eV off on average (36% of their size), mostly too low. That missed our marks, but beat predicting no change between like cases. HSE06's isotropic hyperfine couplings were a median of 22% from 9 measured ones. That missed our marks, but beat predicting no change between like cases. This stack's HSE06 barrier for holes from Si into amorphous SiO₂, as a mean over its interfaces, is 0.63 eV (14%) under the median of 4 laboratories' measurements. This stack's HSE06 barrier for holes from amorphous HfO₂ into amorphous SiO₂, as a mean over its interfaces, is 0.32 eV (32%) under the median of 2 laboratories' measurements. This stack's HSE06 barrier for electrons from the valence edge of Si into amorphous SiO₂, as a mean over its interfaces, is 0.60 eV (14%) under the median of 2 laboratories' measurements. A 4×4 k-mesh moved r²SCAN's formation energies of seven defects by up to 0.03 eV (about 1%) in a stack on Si that is 12 Å wide, and a Si vacancy's by 0.18 eV (about 5%) in one of 11 Å. The search for forms had one round unless the method says two, and it can miss a lower one, above all in a glass. After one round, a harder search put some charge over 0.1 eV lower in r²SCAN in 18 of 70 random defects, by 0.55 eV on average (19% of those formation energies) and up to 1.3. After two, a third round did so in 8 of 50 others, by 0.47 eV on average (23% of those formation energies) and up to 1.0. A state with fewer than two unpaired electrons had our DFT code's light search for lower electronic states, and its standard one lowered none of 180 such states. In 139 defects, VASP's r²SCAN levels on the same structures differed by 0.02 eV on average (0.8% of the first layer's HSE06 gap).", "notes": ["The defect may have further levels in its own layer's wider gap, since a charge whose orbital lies in the bands of Si can't be kept on it here.", "In charge −1 it lies 1.6 Å into the amorphous SiO₂ from interface 3, the second interface of SiO₂ with HfO₂.", "At a level outside the gap of Si, one of the two charges would in time give its carrier to those bands. It stays at the defect here, since this thin cell's gap is wider or its own atoms hold it."], "conventions": "Edges, levels and orbitals count from each functional's own valence edge of Si, where that layer comes nearest to the defect. A formation energy has the Fermi level there, and exchanges atoms with N₂ molecules. Atoms keep their numbers in the clean stack. The near atoms' places count from the defect's centre, with z across the layers. Each is at its periodic image nearest that, so a bond may cross the cell's edge. An IAO charge is an atom's charge in our DFT code's intrinsic atomic orbitals. A distortion includes any shift of whole layers against each other, which so small a cell can exaggerate.", "band_edges_eV": {"HSE06": {"Si": {"valence": 0.0, "conduction": 1.13}, "amorphous HfO₂": {"valence": -2.75, "conduction": 2.81}, "amorphous SiO₂": {"valence": -3.59, "conduction": 3.88}}, "HISS": {"Si": {"valence": 0.0, "conduction": 1.41}, "amorphous HfO₂": {"valence": -3.12, "conduction": 3.23}, "amorphous SiO₂": {"valence": -4.1, "conduction": 4.44}}, "TASK": {"Si": {"valence": 0.0, "conduction": 1.0}, "amorphous HfO₂": {"valence": -2.51, "conduction": 2.81}, "amorphous SiO₂": {"valence": -3.36, "conduction": 5.14}}, "r²SCAN": {"Si": {"valence": 0.0, "conduction": 0.76}, "amorphous HfO₂": {"valence": -2.27, "conduction": 2.17}, "amorphous SiO₂": {"valence": -3.02, "conduction": 3.35}}, "G₀W₀ from HSE06, in the bulk crystal, on HSE06's scale, with no like correction to the defect's levels": {"known_error": "G₀W₀'s edges aren't shown to be better than the hybrids'. It has no vertex terms or vibrations, its gap of Si is 1.41 eV, or 26% over the 1.12 measured at room temperature, and a start from r²SCAN made seven crystals' gaps 6 to 15% narrower.", "Si": {"valence": -0.55, "conduction": 0.86}}}, "lowest held charges as the Fermi level rises through the gap of Si": {"HSE06": ["−1"], "HISS": ["0", "−1"], "TASK": ["−1"], "r²SCAN": ["−1"]}, "charge_transition_levels": [{"charges": "0/−1", "eV": {"HSE06": -0.13, "HISS": 0.08, "TASK": -0.62, "r²SCAN": -0.39}, "against Si": {"under the valence edge": ["HSE06", "TASK", "r²SCAN"], "in the gap": ["HISS"]}, "in_HSE06": {"both_charges_can_be_the_lowest": true, "mass_weighted_distortion_angstrom_root_u": 18.1, "note": "The two charges differ in their bonds, so the distortion and any relaxation energy include that rebonding, which may have a barrier.", "from the edges of Si, eV": {"over_valence": -0.13, "under_conduction": 1.26}, "from the edges of amorphous HfO₂, eV": {"over_valence": 2.61, "under_conduction": 2.94}, "from the edges of amorphous SiO₂, eV": {"over_valence": 3.46, "under_conduction": 4.01}, "eV in a cell of twice the area": -0.02}}], "charge_states": [{"charge": "0", "formation_energy_eV": {"HSE06": 3.36, "HISS": 3.39, "r²SCAN": 3.22}, "in_HSE06": {"net_spin_moment_mu_B": 1, "atoms": [{"atom": "N290", "bonds_angstrom": {"O236": 1.329, "Si130": 1.757, "Hf198": 2.165}, "bond_angles_degrees": [77.1, 114.9, 163.5], "iao_charge": -0.36}, {"atom": "O236", "bonds_angstrom": {"N290": 1.329, "Hf198": 2.273, "Hf183": 2.501}, "bond_angles_degrees": [68.2, 144.3, 145.5], "iao_charge": -0.42, "iao_charge_in_the_clean_stack": -0.88}, {"atom": "Si130", "bonds_angstrom": {"O282": 1.58, "O189": 1.607, "O167": 1.633, "N290": 1.757}, "bond_angles_degrees": [102.6, 107.6, 109.1, 111.1, 111.7, 114.2], "iao_charge": 1.76, "iao_charge_in_the_clean_stack": 1.79}], "new_bonds_angstrom": {"Si130–N290": 1.76, "Hf183–O236": 2.5, "Hf198–N290": 2.17, "O236–N290": 1.33}, "broken_bonds_angstrom": {"Si130–O236": 2.61}, "largest_move_of_a_host_atom_angstrom": {"within 5 Å": 0.99, "beyond": 0.14}, "hirshfeld_spins": {"N290": 0.56, "O236": 0.32}, "hyperfine_couplings_MHz": [{"atom": "O236", "isotope": "O-17", "isotropic": -37.3, "principal_values": [-154.6, 18.7, 23.9]}, {"atom": "N290", "isotope": "N-14", "isotropic": 27.8, "principal_values": [-6.9, -5.6, 96.0]}, {"atom": "Si130", "isotope": "Si-29", "isotropic": 24.5, "principal_values": [22.2, 25.3, 25.9]}, {"atom": "O248", "isotope": "O-17", "isotropic": -6.5, "principal_values": [-11.7, -4.0, -3.8]}], "localised_orbitals": [{"eV": -2.82, "spin": "up", "filling": 1.0, "share_on_the_near_atoms": 0.84, "largest_shares": {"N290": 0.26, "O236": 0.22, "O248": 0.13, "O163": 0.06}}, {"eV": -2.56, "spin": "down", "filling": 1.0, "share_on_the_near_atoms": 0.9, "largest_shares": {"N290": 0.3, "O236": 0.25, "O248": 0.12, "O163": 0.05}}, {"eV": -2.12, "spin": "up", "filling": 1.0, "share_on_the_near_atoms": 0.96, "largest_shares": {"N290": 0.49, "O236": 0.32}}, {"eV": 1.54, "spin": "down", "filling": 0.0, "share_on_the_near_atoms": 0.97, "largest_shares": {"N290": 0.52, "O236": 0.28}}], "included_correction_for_periodic_images_eV": 0.0, "near_atoms_angstrom": {"N290": [0.0, 0.0, 0.0], "O236": [-0.86, 0.91, -0.43], "Si130": [-0.71, -1.55, 0.42], "Hf198": [1.29, 1.54, -0.8], "O167": [-1.75, -1.16, 1.62], "O282": [-1.47, -2.09, -0.86], "O248": [2.18, -0.22, -1.6], "O189": [0.46, -2.56, 0.86], "O256": [1.69, 2.01, 1.06], "Si286": [-3.19, -0.46, 1.39], "O191": [0.84, 1.86, -2.86], "O163": [0.16, 3.45, -1.01], "Hf183": [-3.25, 1.38, -1.03], "O212": [-0.19, -0.52, -3.63], "O262": [-3.64, -0.61, -0.15], "O272": [-3.19, 1.23, 1.39], "O139": [-1.96, 2.06, -2.43]}}, "change of HSE06's formation energy in a cell of twice the area, eV": -0.06, "higher_forms_without_the_electronic_search": {"r²SCAN": [{"eV_higher": 0.06, "net_spin_moment_mu_B": 1, "new_bonds_angstrom": {"Si130–N290": 1.79, "Hf183–O236": 2.12, "Hf198–N290": 2.24, "O236–N290": 1.33}, "broken_bonds_angstrom": {"Si130–O236": 2.5, "Hf172–O207": 2.88, "Hf198–O236": 2.92}}, {"eV_higher": 0.95, "net_spin_moment_mu_B": 1, "new_bonds_angstrom": {"Si130–N290": 1.77, "O167–N290": 1.32, "Si286–N290": 1.73}, "broken_bonds_angstrom": {"Si130–O167": 2.7, "O167–Si286": 2.57}}, {"eV_higher": 1.88, "net_spin_moment_mu_B": 1, "new_bonds_angstrom": {"O167–N290": 1.5, "Si286–N290": 1.78}}]}}, {"charge": "−1", "formation_energy_eV": {"HSE06": 3.23, "HISS": 3.47, "r²SCAN": 2.83}, "in_HSE06": {"net_spin_moment_mu_B": 0, "atoms": [{"atom": "N290", "bonds_angstrom": {"O272": 1.439, "Si247": 1.737, "Si286": 1.75}, "bond_angles_degrees": [105.6, 123.8, 125.8], "iao_charge": -0.68}, {"atom": "Si247", "bonds_angstrom": {"O159": 1.596, "O124": 1.611, "O181": 1.628, "N290": 1.737}, "bond_angles_degrees": [104.8, 105.7, 110.1, 110.5, 112.3, 113.1], "iao_charge": 1.76, "iao_charge_in_the_clean_stack": 1.83}, {"atom": "O272", "bonds_angstrom": {"N290": 1.439, "Hf183": 2.021}, "bond_angles_degrees": [81.9], "iao_charge": -0.5, "iao_charge_in_the_clean_stack": -0.89}, {"atom": "Si286", "bonds_angstrom": {"O167": 1.605, "O151": 1.62, "O262": 1.621, "N290": 1.75}, "bond_angles_degrees": [97.2, 106.5, 109.8, 110.5, 114.6, 117.6], "iao_charge": 1.74, "iao_charge_in_the_clean_stack": 1.79}], "new_bonds_angstrom": {"Hf134–O166": 2.72, "Si247–N290": 1.74, "O272–N290": 1.44, "Si286–N290": 1.75}, "broken_bonds_angstrom": {"Si247–O272": 2.81, "O272–Si286": 2.55}, "largest_move_of_a_host_atom_angstrom": {"within 5 Å": 1.41, "beyond": 0.35}, "localised_orbitals": [{"eV": -1.83, "spin": "both", "filling": 1.0, "share_on_the_near_atoms": 0.95, "largest_shares": {"O272": 0.38, "N290": 0.33}}], "included_correction_for_periodic_images_eV": -0.11, "near_atoms_angstrom": {"O236": [0.19, 0.03, -0.1], "Si130": [-0.57, -1.32, 0.22], "Hf198": [1.37, 1.47, -0.76], "O167": [-1.63, -1.12, 1.46], "O282": [-1.39, -1.8, -1.08], "O189": [0.39, -2.56, 0.7], "O272": [-2.07, 1.66, 0.53], "O248": [2.33, -0.23, -1.65], "O256": [1.81, 2.02, 1.09], "Si286": [-3.12, -0.52, 1.34], "O163": [0.13, 3.31, -0.97], "O191": [0.89, 1.78, -2.83], "O139": [-1.86, 1.8, -2.33], "N290": [-3.2, 1.23, 1.31], "Hf183": [-3.37, 1.36, -0.99], "O262": [-3.69, -0.78, -0.15], "O212": [-0.13, -0.51, -3.78], "O151": [-4.03, -1.0, 2.59], "Si247": [-4.0, 2.23, 2.48], "O159": [-3.17, 3.57, 2.73], "O181": [-4.1, 1.3, 3.82], "O124": [5.36, 2.5, 2.03]}}, "change of HSE06's formation energy in a cell of twice the area, eV": 0.05, "higher_forms_without_the_electronic_search": {"HSE06": [{"eV_higher": 0.11, "net_spin_moment_mu_B": 0, "new_bonds_angstrom": {"O149–Hf150": 2.23, "Hf183–N290": 2.09, "O208–Hf267": 2.67, "Si247–N290": 1.72, "O272–N290": 1.5}, "broken_bonds_angstrom": {"Hf150–O154": 2.97, "Hf158–O207": 2.88, "Hf183–O262": 3.99, "Si247–O272": 2.61}}], "r²SCAN": [{"eV_higher": 0.47, "net_spin_moment_mu_B": 0, "new_bonds_angstrom": {"Hf183–N290": 2.09, "O272–N290": 1.53, "Si286–N290": 1.75}, "broken_bonds_angstrom": {"Hf183–O262": 3.5, "O272–Si286": 2.63}}, {"eV_higher": 0.5, "net_spin_moment_mu_B": 0, "new_bonds_angstrom": {"Si130–N290": 1.71, "Hf183–O236": 2.11, "Hf198–N290": 2.04, "O236–N290": 1.48}, "broken_bonds_angstrom": {"Si130–O236": 2.66, "Hf172–O207": 2.93}}, {"eV_higher": 0.73, "net_spin_moment_mu_B": 0, "new_bonds_angstrom": {"Si130–N290": 1.74, "O167–Hf213": 2.15, "O167–N290": 1.56, "Si286–N290": 1.68}, "broken_bonds_angstrom": {"Si130–O167": 2.63, "O207–Hf213": 3.07}}, {"eV_higher": 1.14, "net_spin_moment_mu_B": 0, "new_bonds_angstrom": {"Si130–N290": 1.75, "Hf183–O236": 2.24, "O236–N290": 1.49, "Si286–N290": 1.83}, "broken_bonds_angstrom": {"Si130–O236": 2.76, "Hf172–O207": 2.91, "O248–Hf252": 3.19}}, {"eV_higher": 1.81, "net_spin_moment_mu_B": 0, "new_bonds_angstrom": {"Si130–N290": 1.72, "O167–N290": 1.59, "Si286–N290": 1.71}, "broken_bonds_angstrom": {"Si130–O167": 2.73}}, {"eV_higher": 2.4, "net_spin_moment_mu_B": 0, "new_bonds_angstrom": {"O167–N290": 1.63, "Hf183–N290": 2.32, "Si286–N290": 1.7}}]}}], "charges_tried_and_not_held": {"HSE06": {"+1": "a hole lay in the stack's own filled states, wholly or in part"}, "r²SCAN": {"+3": "a hole lay in the stack's own filled states, wholly or in part", "+2": "a hole lay in the stack's own filled states, wholly or in part"}}, "agreement_of_the_functionals": {"formation_energies_of_one_sign": "2 of 2"}, "run_times": ["r²SCAN relaxation in our DFT code (289 atoms): 183 s on 16 vCPUs (AMD EPYC).", "search of the defect's forms with the learned potential PET-MAD, 2 runs (290 atoms): 502 to 568 s each on 16 vCPUs (Intel Xeon).", "r²SCAN single point with a search for lower states in our DFT code (289 atoms): 187 s on 32 vCPUs (AMD EPYC).", "r²SCAN rough single points on the proposed forms in our DFT code, 4 runs (290 atoms): 233 to 348 s each on 16 vCPUs (AMD EPYC 9755, Intel Xeon 6975P-C).", "r²SCAN relaxation in our DFT code, 25 runs (289 to 290 atoms): 16 to 53 s each on one H100.", "relaxations with a learned potential, and not DFT, 4 runs (290 atoms): 9 to 21 s each on one shared H100.", "r²SCAN single point with a search for lower states in our DFT code, 2 runs (290 atoms): 19 to 21 s each on one H100.", "HSE06 relaxation in our DFT code (289 atoms): 627 s on 32 vCPUs (AMD EPYC).", "HSE06 single point with a search for lower states in our DFT code (289 atoms): 73 s on one H200.", "HSE06 relaxation in our DFT code, 7 runs (290 to 579 atoms): 29 to 195 s each on one H100.", "HSE06 single point with a search for lower states in our DFT code, 2 runs (290 atoms): 68 to 76 s each on one H100.", "HISS single point with a search for lower states in our DFT code, 2 runs (290 atoms): 85 to 96 s each on one H100.", "HISS single point with a search for lower states in our DFT code (289 atoms): 122 s on one H200.", "TASK single point with a search for lower states in our DFT code, 2 runs (290 atoms): 20 to 21 s each on one H100.", "TASK single point with a search for lower states in our DFT code (289 atoms): 224 s on 32 vCPUs (AMD EPYC).", "HSE06 relaxation in our DFT code (578 atoms): 91 s on one H200."]}